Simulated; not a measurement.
{"formula": "Sr2Pd4InBi3", "space_group": "P-4m2", "property": "relaxed structure and formation energy", "method": {"name": "r²SCAN+rVV10", "program": "dft"}, "notes": ["A learned potential took the relaxation's first steps, and DFT finished it. No distortion of lower symmetry was looked for, except any that an order of spins or orbitals brings, so the crystal may be unstable against one.", "The values with spin–orbit coupling rest on a further run, with no atom moved. All the others leave it out. In our tests on four compounds of Pb, formation energies lay 0.12 eV per atom below measured enthalpies on average without the coupling, and 0.03 below with it.", "The hull is built from a list of measured and predicted phases of these elements, in the same method. Most of those were relaxed by a learned potential and then loosely by DFT, which in a few left the potential's cell as it was.", "In our tests the cohesive energies of 22 transition metals missed by 0.4 eV per atom on average, and a compound carries its elements' errors in proportion.", "Without spin–orbit coupling, which lowers free atoms of Tl, Pb, Bi and Po, the cohesive energy is too high.", "The states at the Fermi level are averaged over about 0.1 eV.", "A label such as Pd1 counts that element's sites, in the structure's order.", "Our list of phases has no other structure of this formula, so none was compared."], "structure": {"cell": {"a": 4.704, "c": 11.051}, "sites": [["Sr", "2g", 0, 0.5, 0.2399], ["Pd", "1a", 0, 0, 0], ["Pd", "1b", 0.5, 0.5, 0], ["Pd", "2g", 0, 0.5, 0.628], ["In", "1c", 0.5, 0.5, 0.5], ["Bi", "1d", 0, 0, 0.5], ["Bi", "2g", 0, 0.5, 0.8717]], "relaxed_in": "r²SCAN+rVV10", "before_relaxation": {"source": "a calculated one from the Alexandria database", "space_group": "P-4m2", "cell": {"a": 4.788, "c": 11.126}, "sites": [["Sr", "2g", 0, 0.5, 0.2376], ["Pd", "1a", 0, 0, 0], ["Pd", "1b", 0.5, 0.5, 0], ["Pd", "2g", 0, 0.5, 0.6282], ["In", "1c", 0.5, 0.5, 0.5], ["Bi", "1d", 0, 0, 0.5], ["Bi", "2g", 0, 0.5, 0.8727]]}}, "values": {"formation_energy_eV_per_atom": -0.647, "energy_above_hull_meV_per_atom": 50, "cohesive_energy_eV_per_atom": 3.84, "band_gap_eV": 0.0, "states_at_fermi_level_per_eV_per_atom": 0.51, "unenhanced_sommerfeld_coefficient_mJ_per_K2_per_mol_of_atoms": 1.21, "density_g_per_cm3": 9.12, "volume_Å3_per_atom": 24.45, "magnetic_order": "none", "formation_energy_with_spin_orbit_eV_per_atom": -0.611, "band_gap_with_spin_orbit_eV": 0.0, "states_at_fermi_level_with_spin_orbit_per_eV_per_atom": 0.51, "dimensions_of_bonding": 3, "is_polar": false, "nearest_neighbours_Å": {"Pd–Bi": 2.69, "Pd–In": 2.74, "Sr–Pd": 3.54}, "neighbours": {"Sr": "8 Pd (4 at 3.54 and 4 at 3.63 Å), 6 Bi (4 at 3.55 and 2 at 3.71 Å) and 2 In at 3.71 Å [1 more Bi at 4.07 Å]", "Pd1 and Pd2": "4 Bi at 2.75 Å, 4 Pd at 3.33 Å and 4 Sr at 3.54 Å", "Pd3": "3 Bi (1 at 2.69 and 2 at 2.74 Å), 2 In at 2.74 Å and 4 Sr at 3.63 Å", "In": "4 Pd at 2.74 Å, 4 Bi at 3.33 Å and 4 Sr at 3.71 Å [distorted cuboctahedron]", "Bi1": "4 Pd at 2.74 Å, 4 In at 3.33 Å and 4 Sr at 3.71 Å [distorted cuboctahedron]", "Bi2": "5 Pd (1 at 2.69 and 4 at 2.75 Å) and 4 Sr at 3.55 Å [1 more Sr at 4.07 Å]"}, "lowest_mixture_of_other_formulas": [{"formula": "Sr2Pd3Bi4", "space_group": "I4/mmm", "share_of_atoms": 0.471, "formation_energy_eV_per_atom": -0.66, "structure_is_by_analogy": true}, {"formula": "Pd2In", "space_group": "Pnma", "share_of_atoms": 0.3, "formation_energy_eV_per_atom": -0.578, "structure_is_from": "the Materials Project"}, {"formula": "SrPdBi", "space_group": "Pnma", "share_of_atoms": 0.129, "formation_energy_eV_per_atom": -0.833, "structure_is_by_analogy": true}, {"formula": "Sr11Bi10", "space_group": "I4/mmm", "share_of_atoms": 0.1, "formation_energy_eV_per_atom": -1.06, "structure_is_from": "the Materials Project"}], "energy_above_that_mixture_meV_per_atom": 50}, "notes_on_the_results": {"notes": ["The formation energy is relative to fcc Sr (ferromagnetic in r²SCAN+rVV10, unlike the real metal; the moments lower that metal by about 8 meV per Sr atom), fcc Pd (ferromagnetic in r²SCAN+rVV10, unlike the real metal; the moments lower that metal by about 10 meV per Pd atom), fcc In and rhombohedral Bi.", "No lower state came from starting with parallel or opposed spins."], "on_the_method": {"known_error": "On compounds with a large volume per atom in our tests, it missed measured formation enthalpies by 0.06 eV per atom and volumes by 1.7% on average. Its competing phases and elements may have used any of our builds. Put on one zero, their energies agreed within 0.13 meV per atom in nine of ten, but about one magnetic run in fifty ended in another state."}}, "run_times": {"relaxation_and_ground_state": ["The learned potential PET-MAD, first guess at the structure, which DFT may not use (10 atoms): 10 s on 4 vCPUs (AMD EPYC).", "r²SCAN+rVV10 single point, 7 runs (10 atoms): from 13 s (128 k-points, light settings) to 29 s (384 k-points) on 4 vCPUs (AMD EPYC), summing to 2.5 min.", "r²SCAN+rVV10 single point, 3 runs (20 atoms, 64 k-points, spin-polarised, light settings): 16 to 29 s each on 16 vCPUs (AMD EPYC), summing to 68 s.", "r²SCAN+rVV10 relaxation, 2 runs (10 atoms, 4 steps): 12 s (144 k-points) and 16 s (384 k-points) on 16 vCPUs (AMD EPYC).", "r²SCAN+rVV10 single point with band energies (10 atoms, 196 k-points, bands at 101 k-points): 13 s on 16 vCPUs (AMD EPYC).", "r²SCAN+rVV10 single point with density of states (10 atoms, 72 k-points, 576-point k-mesh for the density of states): 10 s on 16 vCPUs (AMD EPYC).", "r²SCAN+rVV10+SOC single point with density of states (10 atoms, 72 k-points, 576-point k-mesh for the density of states): 36 s on 16 vCPUs (AMD EPYC).", "Together these used 52 vCPU-minutes."]}}